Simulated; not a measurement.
{"formula": "YTaCo4B4", "space_group": "P4/mmm", "property": "relaxed structure and formation energy", "method": {"name": "r²SCAN", "program": "dft", "known_error": "On alloys and other crystals with few anions or none in our tests, it missed measured formation enthalpies by 0.05 eV per atom and volumes by 1.5% on average. Its competing phases and elements may have used any of our builds. Put on one zero, their energies agreed within 0.13 meV per atom in nine of ten, but about one magnetic run in fifty ended in another state."}, "notes": ["A learned potential took the relaxation's first steps, and DFT finished it. No distortion of lower symmetry was looked for, except any that an order of spins or orbitals brings, so the crystal may be unstable against one.", "The values with spin–orbit coupling rest on a further run, with no atom moved. All the others leave it out.", "The hull is built from a list of measured and predicted phases of these elements, in the same method. Most of those were relaxed by a learned potential and then loosely by DFT, which in a few left the potential's cell as it was.", "In our tests the cohesive energies of 22 transition metals missed by 0.4 eV per atom on average, and a compound carries its elements' errors in proportion.", "The states at the Fermi level are averaged over about 0.1 eV.", "A label such as B1 counts that element's sites, in the structure's order.", "Our list of phases has no other structure of this formula, so none was compared.", "r²SCAN puts the magnetic metals Cr, Fe and Co too low in energy beside many of their compounds, so one that has been made can seem unstable, most of all where that element is among its competing phases. In our tests, the formation energies of CoSb, Co₂P, Zr₂Co, HfCo₂, FeGe, FeSi and Cr₃Si lay about 0.1 to 0.2 eV per atom above measured ones, but those of Pt's alloys with Cr or Fe (CrPt₃, FePt, FePt₃ and Fe₃Pt) lay about as far below."], "values": {"formation_energy_eV_per_atom": -0.474, "energy_above_hull_meV_per_atom": 40, "cohesive_energy_eV_per_atom": 6.05, "band_gap_eV": 0.0, "states_at_fermi_level_per_eV_per_atom": 0.51, "unenhanced_sommerfeld_coefficient_mJ_per_K2_per_mol_of_atoms": 1.19, "density_g_per_cm3": 8.62, "volume_Å3_per_atom": 10.57, "magnetic_order": "none", "formation_energy_with_spin_orbit_eV_per_atom": -0.474, "band_gap_with_spin_orbit_eV": 0.0, "states_at_fermi_level_with_spin_orbit_per_eV_per_atom": 0.5, "dimensions_of_bonding": 3, "is_polar": false, "nearest_neighbours_Å": {"B–B": 1.86, "Co–B": 1.98, "Ta–B": 2.61, "Y–B": 2.83}, "neighbours": {"Y": "8 B at 2.83 Å, 8 Co at 2.95 Å and 4 Y at 3.45 Å [YB₈ cube; 2 more B at 3.51 Å]", "Ta": "8 B at 2.61 Å, 8 Co at 2.68 Å and 4 Ta at 3.45 Å [2 more B at 3.01 Å]", "Co": "4 B (2 at 1.98 and 2 at 2.05 Å), 4 Co at 2.44 Å, 2 Ta at 2.68 Å and 2 Y at 2.95 Å [CoB₄ tetrahedron, angles 105 to 122°]", "B1": "1 B at 1.86 Å, 4 Co at 2.05 Å and 4 Ta at 2.61 Å", "B2": "4 Co at 1.98 Å and 4 Y at 2.83 Å"}, "lowest_mixture_of_other_formulas": [{"formula": "YCo2B2", "space_group": "I4/mmm", "share_of_atoms": 0.5, "formation_energy_eV_per_atom": -0.526, "structure_is_from": "the Materials Project"}, {"formula": "TaCoB2", "space_group": "Pnma", "share_of_atoms": 0.4, "formation_energy_eV_per_atom": -0.63, "structure_is_from": "our own calculations"}, {"formula": "Co", "share_of_atoms": 0.1}], "energy_above_that_mixture_meV_per_atom": 40}, "structure": {"cell": {"a": 3.449, "c": 8.882}, "sites": [["Y", "1a", 0, 0, 0], ["Ta", "1d", 0.5, 0.5, 0.5], ["Co", "4i", 0, 0.5, 0.2695], ["B", "2g", 0, 0, 0.3951], ["B", "2h", 0.5, 0.5, 0.161]], "relaxed_in": "r²SCAN", "before_relaxation": {"source": "a calculated one, made by putting other elements into a structure from the Materials Project or the Crystallography Open Database and relaxing it with the learned potential PET-OMat", "space_group": "P4/mmm", "cell": {"a": 3.465, "c": 8.907}, "sites": [["Y", "1a", 0, 0, 0], ["Ta", "1d", 0.5, 0.5, 0.5], ["Co", "4i", 0, 0.5, 0.268], ["B", "2g", 0, 0, 0.396], ["B", "2h", 0.5, 0.5, 0.1578]]}}, "notes_on_the_results": {"notes": ["The formation energy is relative to hcp Y (ferromagnetic in r²SCAN, unlike the real metal; the moments lower that metal by about 40 meV per Y atom), bcc Ta, ferromagnetic fcc Co (lower in r²SCAN than its usual form) and α-rhombohedral B.", "No lower state came from starting with parallel or opposed spins."]}, "run_times": {"relaxation_and_ground_state": ["r²SCAN single point, 12 runs: from 6 s (10 atoms, 294 k-points, light settings) to 33 s (20 atoms, 144 k-points, spin-polarised, light settings) on 4 vCPUs (AMD EPYC), summing to 2.6 min.", "r²SCAN single point (20 atoms, 150 k-points, spin-polarised, light settings): 12 s on 16 vCPUs (AMD EPYC).", "r²SCAN relaxation (10 atoms, 384 k-points, 6 steps): 22 s on 4 vCPUs (AMD EPYC).", "r²SCAN relaxation (10 atoms, 784 k-points, 4 steps): 11 s on 16 vCPUs (AMD EPYC).", "r²SCAN single point with band energies (10 atoms, 384 k-points, bands at 205 k-points): 8 s on 16 vCPUs (AMD EPYC).", "r²SCAN single point with density of states (10 atoms, 216 k-points, 1,728-point k-mesh for the density of states): 18 s on 4 vCPUs (AMD EPYC).", "r²SCAN+SOC single point with density of states (10 atoms, 216 k-points, 1,728-point k-mesh for the density of states): 18 s on 16 vCPUs (AMD EPYC).", "Together these used 26 vCPU-minutes."]}}